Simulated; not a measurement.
{"formula": "Bi4SnTe7", "space_group": "P-3m1", "property": "Bader charges", "method": {"name": "r²SCAN+rVV10, with Bader's analysis of the density", "program": "our DFT code", "known_error": "In our tests on over 100 crystals, our DFT code's and VASP's mean charges of an element differed by 0.01 e in the median, and by about 0.3 e at most, in perchlorates, where our DFT code's match a calculation with all the electrons."}, "notes": ["Sites are numbered by element in the order of the structure's list, and are given only where an element's atoms differ by 0.05 e or more.", "A Bader charge is not an oxidation state: in a salt it's usually smaller, and in an alloy it also counts how the atoms share the space.", "Our own script averages the atoms' charges, and gives any maximum of the density on a bond between two like atoms of a non-metal or metalloid to those atoms.", "The values leave out spin–orbit coupling.", "The remaining notes are on the crystal's structure and ground state.", "Without spin–orbit coupling, the gap in r²SCAN+rVV10 of a compound of Pb, Bi or Po can be far wider than the real one, as it is in PbTe and Bi₂Te₃.", "With spin–orbit coupling a gap in r²SCAN+rVV10 is usually too narrow, so it needn't be nearer the real one than the gap without."], "values": {"mean_charges_e": {"Bi": 0.76, "Sn": 0.72, "Te": -0.54}, "charges_of_unlike_sites_e": {"Te1": -0.67, "Te2": -0.43, "Te3": -0.44, "Te4": -0.68}, "mean_basin_volumes_Å3": {"Bi": 27.4, "Sn": 25.3, "Te": 39.8}}, "structure": {"cell": {"a": 4.407, "c": 24.581}, "sites": [["Bi", "2d", "1/3", "2/3", 0.159], ["Bi", "2d", "1/3", "2/3", 0.4172], ["Sn", "1a", 0, 0, 0], ["Te", "1b", 0, 0, 0.5], ["Te", "2c", 0, 0, 0.2281], ["Te", "2d", "1/3", "2/3", 0.6522], ["Te", "2d", "1/3", "2/3", 0.9247]], "relaxed_in": "r²SCAN+rVV10", "starting_structure": "a calculated one from the Materials Project"}, "ground_state": {"method": "r²SCAN+rVV10", "program": "our DFT code", "energy_above_hull_meV_per_atom": 1, "magnetic_order": "none"}, "run_times": {"this_property": ["Our DFT code, r²SCAN+rVV10 single point with Bader charges (12 atoms, 144 k-points): 23 s on 4 vCPUs (AMD EPYC)."]}}